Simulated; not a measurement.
{"material": "amorphous Ca₀.₇Y₀.₃O₀.₈₄N₀.₂₁ on GaN", "family": "amorphous insulators on GaN and silicon carbide", "design": {"channel": "GaN", "host": "Ca", "guest": "Y", "share": 0.3, "nitrogen": 0.2}, "what": "one periodic stack of amorphous Ca₀.₇Y₀.₃O₀.₈₄N₀.₂₁ and GaN(0001), with two interfaces", "formula": "Ca39Ga120Y17H18N133O54", "method": "Quenched from the melt with the learned potential PET-MAD, and partly relaxed in r²SCAN with the channel's inner planes held. The barriers use this stack's line-up, HSE06 edges for the channel, and dielectric-dependent PBE0 edges for the vibrating glass. The channel is two mirrored halves, whose backs are capped with hydrogen and face each other across a gap.", "check_against_measurements": {"summary": "Barriers for holes were compared with 18 photoemission values from three groups, mostly of simple oxides on GaN. A change of insulator within one group's values was 0.63 eV off, against 1.03 eV for predicting no change, but among the metal oxides alone it was hardly better than predicting no change. Barriers for electrons failed the same check (1.6 eV off, no better than no change), and oxynitrides, the interface's own dipole and the other properties are unchecked.", "properties": {"barrier for holes": {"bar": "missed, with an error in a change of 0.63 eV, where 0.5 was allowed and predicting no change gives 1.03", "least_change_taken_as_resolved": "0.65 eV"}}, "failed": {"barrier for electrons": "an error in a change of 1.63 eV, against a bar of 0.50 and 1.60 for predicting no change"}}, "known_limit": "Against 12 measured cases on GaN and SiC, ten of this method's conduction edges were within about 0.8 eV, as often high as low. MgO's was about 3 eV too low, and that of an oxide of Al and Ti 1.5 eV too high. So a change in the barrier for electrons between insulators was no better than predicting none.", "caveats": ["By our own rule, a cell is partly crystallised if its cations' strongest Bragg peak is over half a perfect crystal's. Glassy ones have 0.15 to 0.4 of it, and some lie between.", "The hybrid's gaps of these glasses can miss those of real films by about 2 eV either way. Silica's is 9.9 eV against a measured 8.9 (Afanas'ev and Stesmans, 2000), and MgO's barriers on GaN are 2.3 eV for holes and 0.1 for electrons, against a measured 1.2 and 2.8 (Supardan and colleagues, 2019)."], "quench_ps": 13.8, "partly_crystallised": false, "strongest_bragg_peak_of_the_cations": 0.399, "barriers_ev": {"electrons": 0.116, "holes": -0.318}, "r2scan_gap_at_one_k_point_ev": 0.031, "largest_force_left_ev_angstrom": 0.106, "structure_from_learned_potential": {"lattice_angstrom": [[9.567, 5.524, 0.0], [-9.567, 5.524, 0.0], [0.0, 0.0, 50.593]], "sites_fractional": [["Ga", 0.9719, 0.4858, 0.5542], ["Ga", 0.1623, 0.8198, 0.5566], ["Ga", 0.0057, 0.0031, 0.5551], ["Ga", 0.1638, 0.3468, 0.5554], ["Ga", 0.326, 0.6674, 0.5491], ["Ga", 0.3309, 0.1663, 0.5469], ["Ga", 0.5045, 0.4922, 0.5573], ["Ga", 0.638, 0.8154, 0.5561], ["Ga", 0.5012, 0.0136, 0.5565], ["Ga", 0.6882, 0.3434, 0.555], ["Ga", 0.8339, 0.6813, 0.5546], ["Ga", 0.8318, 0.1546, 0.5554], ["N", 0.1519, 0.65, 0.5411], ["N", 0.3279, 0.996, 0.5426], ["N", 0.1676, 0.1779, 0.5423], ["N", 0.3397, 0.5036, 0.5435], ["N", 0.4894, 0.8405, 0.5419], ["N", 0.5069, 0.3291, 0.5428], ["N", 0.6575, 0.6621, 0.5424], ["N", 0.8248, 0.984, 0.5435], ["N", 0.671, 0.168, 0.5424], ["N", 0.8292, 0.5151, 0.5392], ["N", 0.0073, 0.8388, 0.5421], ["N", 0.9913, 0.3275, 0.542], ["Ga", 0.1632, 0.6646, 0.5024], ["Ga", 0.3328, 0.9968, 0.5029], ["Ga", 0.1642, 0.1676, 0.5025], ["Ga", 0.3346, 0.4992, 0.5032], ["Ga", 0.5008, 0.8357, 0.5027], ["Ga", 0.5038, 0.3355, 0.5028], ["Ga", 0.6661, 0.6663, 0.5037], ["Ga", 0.8319, 0.9974, 0.5041], ["Ga", 0.6676, 0.167, 0.5035], ["Ga", 0.8332, 0.5023, 0.5019], ["Ga", 0.0007, 0.8334, 0.5035], ["Ga", 0.9984, 0.3327, 0.5033], ["N", 0.0, 0.5, 0.4906], ["N", 0.1667, 0.8333, 0.4906], ["N", 0.0, 0.0, 0.4906], ["N", 0.1667, 0.3333, 0.4906], ["N", 0.3333, 0.6667, 0.4906], ["N", 0.3333, 0.1667, 0.4906], ["N", 0.5, 0.5, 0.4906], ["N", 0.6667, 0.8333, 0.4906], ["N", 0.5, 0.0, 0.4906], ["N", 0.6667, 0.3333, 0.4906], ["N", 0.8333, 0.6667, 0.4906], ["N", 0.8333, 0.1667, 0.4906], ["Ga", 0.0, 0.5, 0.4519], ["Ga", 0.1667, 0.8333, 0.4519], ["Ga", 0.0, 0.0, 0.4519], ["Ga", 0.1667, 0.3333, 0.4519], ["Ga", 0.3333, 0.6667, 0.4519], ["Ga", 0.3333, 0.1667, 0.4519], ["Ga", 0.5, 0.5, 0.4519], ["Ga", 0.6667, 0.8333, 0.4519], ["Ga", 0.5, 0.0, 0.4519], ["Ga", 0.6667, 0.3333, 0.4519], ["Ga", 0.8333, 0.6667, 0.4519], ["Ga", 0.8333, 0.1667, 0.4519], ["N", 0.1667, 0.6667, 0.4393], ["N", 0.3333, 1.0, 0.4393], ["N", 0.1667, 0.1667, 0.4393], ["N", 0.3333, 0.5, 0.4393], ["N", 0.5, 0.8333, 0.4393], ["N", 0.5, 0.3333, 0.4393], ["N", 0.6667, 0.6667, 0.4393], ["N", 0.8333, 1.0, 0.4393], ["N", 0.6667, 0.1667, 0.4393], ["N", 0.8333, 0.5, 0.4393], ["N", 0.0, 0.8333, 0.4393], ["N", 1.0, 0.3333, 0.4393], ["Ga", 0.1667, 0.6667, 0.4006], ["Ga", 0.3333, 1.0, 0.4006], ["Ga", 0.1667, 0.1667, 0.4006], ["Ga", 0.3333, 0.5, 0.4006], ["Ga", 0.5, 0.8333, 0.4006], ["Ga", 0.5, 0.3333, 0.4006], ["Ga", 0.6667, 0.6667, 0.4006], ["Ga", 0.8333, 1.0, 0.4006], ["Ga", 0.6667, 0.1667, 0.4006], ["Ga", 0.8333, 0.5, 0.4006], ["Ga", 0.0, 0.8333, 0.4006], ["Ga", 1.0, 0.3333, 0.4006], ["N", 0.0, 0.5, 0.3879], ["N", 0.1667, 0.8333, 0.3879], ["N", 0.0, 0.0, 0.3879], ["N", 0.1667, 0.3333, 0.3879], ["N", 0.3333, 0.6667, 0.3879], ["N", 0.3333, 0.1667, 0.3879], ["N", 0.5, 0.5, 0.3879], ["N", 0.6667, 0.8333, 0.3879], ["N", 0.5, 0.0, 0.3879], ["N", 0.6667, 0.3333, 0.3879], ["N", 0.8333, 0.6667, 0.3879], ["N", 0.8333, 0.1667, 0.3879], ["Ga", 0.0, 0.5, 0.3492], ["Ga", 0.1667, 0.8333, 0.3492], ["Ga", 0.0, 0.0, 0.3492], ["Ga", 0.1667, 0.3333, 0.3492], ["Ga", 0.3333, 0.6667, 0.3492], ["Ga", 0.3333, 0.1667, 0.3492], ["Ga", 0.5, 0.5, 0.3492], ["Ga", 0.6667, 0.8333, 0.3492], ["Ga", 0.5, 0.0, 0.3492], ["Ga", 0.6667, 0.3333, 0.3492], ["Ga", 0.8333, 0.6667, 0.3492], ["Ga", 0.8333, 0.1667, 0.3492], ["N", 0.1667, 0.6667, 0.3366], ["N", 0.3333, 1.0, 0.3366], ["N", 0.1667, 0.1667, 0.3366], ["N", 0.3333, 0.5, 0.3366], ["N", 0.5, 0.8333, 0.3366], ["N", 0.5, 0.3333, 0.3366], ["N", 0.6667, 0.6667, 0.3366], ["N", 0.8333, 1.0, 0.3366], ["N", 0.6667, 0.1667, 0.3366], ["N", 0.8333, 0.5, 0.3366], ["N", 0.0, 0.8333, 0.3366], ["N", 1.0, 0.3333, 0.3366], ["H", 0.3333, 1.0, 0.3164], ["H", 0.1667, 0.1667, 0.3164], ["H", 0.3333, 0.5, 0.3164], ["H", 0.5, 0.8333, 0.3164], ["H", 0.6667, 0.6667, 0.3164], ["H", 0.6667, 0.1667, 0.3164], ["H", 0.8333, 0.5, 0.3164], ["H", 0.0, 0.8333, 0.3164], ["H", 1.0, 0.3333, 0.3164], ["Ga", 0.9971, 0.4925, 0.9994], ["Ga", 0.1773, 0.8515, 0.9984], ["Ga", 0.0014, 0.0224, 0.9975], ["Ga", 0.1754, 0.3225, 0.9983], ["Ga", 0.3204, 0.6596, 0.9988], ["Ga", 0.3609, 0.1806, 0.9984], ["Ga", 0.5011, 0.5045, 0.0078], ["Ga", 0.6709, 0.8345, 0.9982], ["Ga", 0.5087, 0.0013, 0.0069], ["Ga", 0.652, 0.3257, 0.9992], ["Ga", 0.8459, 0.6641, 0.9976], ["Ga", 0.8596, 0.1706, 0.9995], ["N", 0.1607, 0.6715, 0.0113], ["N", 0.3463, 0.0102, 0.0137], ["N", 0.1828, 0.1636, 0.0117], ["N", 0.3325, 0.5023, 0.0133], ["N", 0.4971, 0.8263, 0.011], ["N", 0.5038, 0.342, 0.0164], ["N", 0.6752, 0.6693, 0.0108], ["N", 0.8284, 0.9936, 0.0141], ["N", 0.6804, 0.1694, 0.0109], ["N", 0.8279, 0.4906, 0.0117], ["N", 0.0033, 0.8442, 0.0096], ["N", 0.0151, 0.34, 0.0139], ["Ga", 0.165, 0.6671, 0.0504], ["Ga", 0.3326, 0.0011, 0.0522], ["Ga", 0.1686, 0.1662, 0.0506], ["Ga", 0.3304, 0.4994, 0.052], ["Ga", 0.4996, 0.8301, 0.0515], ["Ga", 0.4998, 0.3323, 0.0537], ["Ga", 0.6706, 0.6693, 0.0514], ["Ga", 0.8333, 0.9993, 0.0517], ["Ga", 0.6714, 0.1696, 0.0514], ["Ga", 0.8328, 0.4989, 0.0506], ["Ga", 0.0005, 0.8359, 0.0497], ["Ga", 0.0023, 0.3348, 0.0515], ["N", 0.0, 0.5, 0.064], ["N", 0.1667, 0.8333, 0.064], ["N", 0.0, 0.0, 0.064], ["N", 0.1667, 0.3333, 0.064], ["N", 0.3333, 0.6667, 0.064], ["N", 0.3333, 0.1667, 0.064], ["N", 0.5, 0.5, 0.064], ["N", 0.6667, 0.8333, 0.064], ["N", 0.5, 0.0, 0.064], ["N", 0.6667, 0.3333, 0.064], ["N", 0.8333, 0.6667, 0.064], ["N", 0.8333, 0.1667, 0.064], ["Ga", 0.0, 0.5, 0.1027], ["Ga", 0.1667, 0.8333, 0.1027], ["Ga", 0.0, 0.0, 0.1027], ["Ga", 0.1667, 0.3333, 0.1027], ["Ga", 0.3333, 0.6667, 0.1027], ["Ga", 0.3333, 0.1667, 0.1027], ["Ga", 0.5, 0.5, 0.1027], ["Ga", 0.6667, 0.8333, 0.1027], ["Ga", 0.5, 0.0, 0.1027], ["Ga", 0.6667, 0.3333, 0.1027], ["Ga", 0.8333, 0.6667, 0.1027], ["Ga", 0.8333, 0.1667, 0.1027], ["N", 0.1667, 0.6667, 0.1153], ["N", 0.3333, 1.0, 0.1153], ["N", 0.1667, 0.1667, 0.1153], ["N", 0.3333, 0.5, 0.1153], ["N", 0.5, 0.8333, 0.1153], ["N", 0.5, 0.3333, 0.1153], ["N", 0.6667, 0.6667, 0.1153], ["N", 0.8333, 1.0, 0.1153], ["N", 0.6667, 0.1667, 0.1153], ["N", 0.8333, 0.5, 0.1153], ["N", 0.0, 0.8333, 0.1153], ["N", 1.0, 0.3333, 0.1153], ["Ga", 0.1667, 0.6667, 0.154], ["Ga", 0.3333, 1.0, 0.154], ["Ga", 0.1667, 0.1667, 0.154], ["Ga", 0.3333, 0.5, 0.154], ["Ga", 0.5, 0.8333, 0.154], ["Ga", 0.5, 0.3333, 0.154], ["Ga", 0.6667, 0.6667, 0.154], ["Ga", 0.8333, 1.0, 0.154], ["Ga", 0.6667, 0.1667, 0.154], ["Ga", 0.8333, 0.5, 0.154], ["Ga", 0.0, 0.8333, 0.154], ["Ga", 1.0, 0.3333, 0.154], ["N", 0.0, 0.5, 0.1667], ["N", 0.1667, 0.8333, 0.1667], ["N", 0.0, 0.0, 0.1667], ["N", 0.1667, 0.3333, 0.1667], ["N", 0.3333, 0.6667, 0.1667], ["N", 0.3333, 0.1667, 0.1667], ["N", 0.5, 0.5, 0.1667], ["N", 0.6667, 0.8333, 0.1667], ["N", 0.5, 0.0, 0.1667], ["N", 0.6667, 0.3333, 0.1667], ["N", 0.8333, 0.6667, 0.1667], ["N", 0.8333, 0.1667, 0.1667], ["Ga", 0.0, 0.5, 0.2053], ["Ga", 0.1667, 0.8333, 0.2053], ["Ga", 0.0, 0.0, 0.2053], ["Ga", 0.1667, 0.3333, 0.2053], ["Ga", 0.3333, 0.6667, 0.2053], ["Ga", 0.3333, 0.1667, 0.2053], ["Ga", 0.5, 0.5, 0.2053], ["Ga", 0.6667, 0.8333, 0.2053], ["Ga", 0.5, 0.0, 0.2053], ["Ga", 0.6667, 0.3333, 0.2053], ["Ga", 0.8333, 0.6667, 0.2053], ["Ga", 0.8333, 0.1667, 0.2053], ["N", 0.1667, 0.6667, 0.218], ["N", 0.3333, 1.0, 0.218], ["N", 0.1667, 0.1667, 0.218], ["N", 0.3333, 0.5, 0.218], ["N", 0.5, 0.8333, 0.218], ["N", 0.5, 0.3333, 0.218], ["N", 0.6667, 0.6667, 0.218], ["N", 0.8333, 1.0, 0.218], ["N", 0.6667, 0.1667, 0.218], ["N", 0.8333, 0.5, 0.218], ["N", 0.0, 0.8333, 0.218], ["N", 1.0, 0.3333, 0.218], ["H", 0.3333, 1.0, 0.2382], ["H", 0.1667, 0.1667, 0.2382], ["H", 0.3333, 0.5, 0.2382], ["H", 0.5, 0.8333, 0.2382], ["H", 0.6667, 0.6667, 0.2382], ["H", 0.6667, 0.1667, 0.2382], ["H", 0.8333, 0.5, 0.2382], ["H", 0.0, 0.8333, 0.2382], ["H", 1.0, 0.3333, 0.2382], ["O", 0.5646, 0.7723, 0.5914], ["O", 0.0112, 0.2287, 0.698], ["Y", 0.4439, 0.3651, 0.9385], ["O", 0.633, 0.2872, 0.8011], ["O", 0.6699, 0.8362, 0.9612], ["Y", 0.2545, 0.6292, 0.8843], ["Ca", 0.1531, 0.4152, 0.6705], ["O", 0.1557, 0.0746, 0.861], ["O", 0.6974, 0.833, 0.9063], ["Y", 0.9083, 0.3163, 0.7185], ["Ca", 0.813, 0.0567, 0.9366], ["O", 0.7359, 0.1689, 0.7498], ["Ca", 0.4814, 0.0971, 0.6756], ["O", 0.653, 0.5065, 0.9164], ["O", 0.3161, 0.9686, 0.8011], ["Ca", 0.2305, 0.9521, 0.7235], ["Ca", 0.7912, 0.8977, 0.6051], ["Y", 0.1213, 0.7144, 0.6683], ["Ca", 0.3327, 0.1518, 0.8254], ["Ca", 0.2525, 0.615, 0.7254], ["Ca", 0.5888, 0.9656, 0.8863], ["Y", 0.357, 0.8606, 0.6152], ["O", 0.274, 0.6277, 0.8045], ["O", 0.9361, 0.628, 0.6407], ["Y", 0.6203, 0.9696, 0.7217], ["N", 0.2723, 0.6626, 0.6419], ["O", 0.0421, 0.0291, 0.5911], ["N", 0.3878, 0.8572, 0.7077], ["Y", 0.9413, 0.6278, 0.8786], ["Ca", 0.5112, 0.0734, 0.7763], ["O", 0.2788, 0.3538, 0.9649], ["Y", 0.9016, 0.2897, 0.8864], ["N", 0.1726, 0.769, 0.5916], ["O", 0.4531, 0.0563, 0.8601], ["O", 0.2863, 0.9793, 0.6414], ["O", 0.7513, 0.5509, 0.7529], ["Ca", 0.4358, 0.3843, 0.6795], ["O", 0.594, 0.9524, 0.8037], ["Ca", 0.3754, 0.8554, 0.8312], ["Ca", 0.4237, 0.0472, 0.94], ["N", 0.817, 0.4044, 0.8588], ["O", 0.6831, 0.88, 0.6866], ["N", 0.8301, 0.4046, 0.5861], ["Ca", 0.9211, 0.9365, 0.8795], ["O", 0.8329, 0.116, 0.5919], ["Ca", 0.7302, 0.5214, 0.6111], ["O", 0.2886, 0.6294, 0.9626], ["N", 0.0145, 0.5258, 0.6942], ["O", 0.3469, 0.1591, 0.6954], ["Ca", 0.027, 0.1614, 0.828], ["Ca", 0.861, 0.7614, 0.7788], ["Y", 0.3705, 0.5057, 0.8309], ["Ca", 0.1179, 0.6919, 0.9436], ["Y", 0.4897, 0.7352, 0.7788], ["Ca", 0.7013, 0.5011, 0.8289], ["Y", 0.1143, 0.3742, 0.9441], ["O", 0.0506, 0.8134, 0.7523], ["Ca", 0.8077, 0.7426, 0.9345], ["O", 0.9845, 0.4525, 0.9632], ["Ca", 0.4546, 0.736, 0.6752], ["O", 0.3867, 0.528, 0.9132], ["N", 0.1593, 0.7342, 0.8609], ["Ca", 0.7937, 0.4319, 0.6697], ["Ca", 0.8047, 0.0531, 0.7786], ["O", 0.7095, 0.1808, 0.6916], ["Ca", 0.8259, 0.7875, 0.675], ["Ca", 0.039, 0.5044, 0.8295], ["Ca", 0.5807, 0.59, 0.7311], ["Ca", 0.1588, 0.0711, 0.6683], ["Ca", 0.8417, 0.0988, 0.6697], ["N", 0.3728, 0.834, 0.9123], ["O", 0.8899, 0.9533, 0.8049], ["O", 0.5751, 0.6449, 0.8075], ["Y", 0.0573, 0.2042, 0.6162], ["O", 0.5038, 0.4459, 0.5933], ["Y", 0.5859, 0.6155, 0.8842], ["O", 0.4831, 0.4207, 0.8572], ["N", 0.5276, 0.2601, 0.9676], ["Y", 0.4669, 0.7313, 0.9367], ["O", 0.2325, 0.8974, 0.9639], ["Ca", 0.3705, 0.5284, 0.6123], ["O", 0.8188, 0.0771, 0.8589], ["O", 0.3726, 0.1914, 0.911], ["Y", 0.8181, 0.4155, 0.775], ["O", 0.9222, 0.594, 0.8019], ["O", 0.0263, 0.4675, 0.7526], ["O", 0.6713, 0.8376, 0.7509], ["O", 0.0091, 0.82, 0.9043], ["O", 0.8719, 0.6386, 0.9623], ["O", 0.0476, 0.8445, 0.6904], ["O", 0.931, 0.978, 0.6439], ["O", 0.5153, 0.0615, 0.593], ["Ca", 0.1713, 0.4149, 0.7783], ["Y", 0.7343, 0.2192, 0.6119], ["Ca", 0.0572, 0.5333, 0.6127], ["O", 0.038, 0.5189, 0.9071], ["Ca", 0.7803, 0.4036, 0.9419], ["N", 0.396, 0.8827, 0.7394], ["O", 0.1606, 0.3961, 0.591], ["O", 0.6907, 0.5598, 0.6906], ["O", 0.6134, 0.2982, 0.639], ["N", 0.9773, 0.1584, 0.9714], ["Ca", 0.1555, 0.759, 0.7827], ["Ca", 0.9247, 0.6493, 0.7223], ["Ca", 0.4026, 0.2222, 0.6176], ["O", 0.7842, 0.7035, 0.8606], ["Y", 0.2407, 0.9428, 0.8828], ["O", 0.4702, 0.7111, 0.8598], ["O", 0.9296, 0.2888, 0.6379], ["N", 0.2588, 0.293, 0.6416], ["N", 0.7136, 0.1853, 0.9132], ["Ca", 0.7022, 0.8454, 0.8316], ["O", 0.0363, 0.2262, 0.9105], ["O", 0.3737, 0.556, 0.754], ["Ca", 0.7235, 0.191, 0.8297], ["O", 0.1754, 0.4284, 0.8586], ["Ca", 0.5807, 0.2766, 0.8838], ["Ca", 0.0419, 0.8472, 0.6136], ["Ca", 0.2365, 0.2782, 0.8846], ["O", 0.2473, 0.3042, 0.8103], ["O", 0.834, 0.7237, 0.5907], ["O", 0.3664, 0.5317, 0.6945], ["O", 0.934, 0.2835, 0.8044]]}, "structure_after_r2scan": {"lattice_angstrom": [[9.567, 5.524, 0.0], [-9.567, 5.524, 0.0], [0.0, 0.0, 50.593]], "sites_fractional": [["Ga", 0.9719, 0.4845, 0.555], ["Ga", 0.1629, 0.8181, 0.5569], ["Ga", 0.0044, 0.0009, 0.5555], ["Ga", 0.1634, 0.3443, 0.5557], ["Ga", 0.3269, 0.6677, 0.5508], ["Ga", 0.3316, 0.1657, 0.5488], ["Ga", 0.5036, 0.4918, 0.5576], ["Ga", 0.6389, 0.8155, 0.5556], ["Ga", 0.5004, 0.0118, 0.5566], ["Ga", 0.6875, 0.3417, 0.5555], ["Ga", 0.833, 0.6793, 0.5549], ["Ga", 0.8315, 0.1534, 0.5556], ["N", 0.1525, 0.6487, 0.5411], ["N", 0.3277, 0.9952, 0.5425], ["N", 0.1671, 0.1758, 0.5424], ["N", 0.3387, 0.5026, 0.5435], ["N", 0.4893, 0.8398, 0.5415], ["N", 0.507, 0.329, 0.5427], ["N", 0.6577, 0.661, 0.5422], ["N", 0.8251, 0.9835, 0.5432], ["N", 0.6707, 0.1668, 0.5424], ["N", 0.8296, 0.5136, 0.5395], ["N", 0.0066, 0.837, 0.5423], ["N", 0.9914, 0.3266, 0.5422], ["Ga", 0.1635, 0.6641, 0.503], ["Ga", 0.3326, 0.9972, 0.5033], ["Ga", 0.1648, 0.1676, 0.503], ["Ga", 0.3347, 0.4996, 0.5037], ["Ga", 0.5, 0.8354, 0.5029], ["Ga", 0.5035, 0.335, 0.5033], ["Ga", 0.666, 0.6659, 0.5038], ["Ga", 0.832, 0.9973, 0.5042], ["Ga", 0.6675, 0.1668, 0.5038], ["Ga", 0.8333, 0.5023, 0.5024], ["Ga", 0.0008, 0.8333, 0.5039], ["Ga", 0.9984, 0.3326, 0.5036], ["N", 0.0, 0.5, 0.4906], ["N", 0.1667, 0.8333, 0.4906], ["N", 0.0, 0.0, 0.4906], ["N", 0.1667, 0.3333, 0.4906], ["N", 0.3333, 0.6667, 0.4906], ["N", 0.3333, 0.1667, 0.4906], ["N", 0.5, 0.5, 0.4906], ["N", 0.6667, 0.8333, 0.4906], ["N", 0.5, 0.0, 0.4906], ["N", 0.6667, 0.3333, 0.4906], ["N", 0.8333, 0.6667, 0.4906], ["N", 0.8333, 0.1667, 0.4906], ["Ga", 0.0, 0.5, 0.4519], ["Ga", 0.1667, 0.8333, 0.4519], ["Ga", 0.0, 0.0, 0.4519], ["Ga", 0.1667, 0.3333, 0.4519], ["Ga", 0.3333, 0.6667, 0.4519], ["Ga", 0.3333, 0.1667, 0.4519], ["Ga", 0.5, 0.5, 0.4519], ["Ga", 0.6667, 0.8333, 0.4519], ["Ga", 0.5, 0.0, 0.4519], ["Ga", 0.6667, 0.3333, 0.4519], ["Ga", 0.8333, 0.6667, 0.4519], ["Ga", 0.8333, 0.1667, 0.4519], ["N", 0.1667, 0.6667, 0.4393], ["N", 0.3333, 1.0, 0.4393], ["N", 0.1667, 0.1667, 0.4393], ["N", 0.3333, 0.5, 0.4393], ["N", 0.5, 0.8333, 0.4393], ["N", 0.5, 0.3333, 0.4393], ["N", 0.6667, 0.6667, 0.4393], ["N", 0.8333, 1.0, 0.4393], ["N", 0.6667, 0.1667, 0.4393], ["N", 0.8333, 0.5, 0.4393], ["N", 0.0, 0.8333, 0.4393], ["N", 1.0, 0.3333, 0.4393], ["Ga", 0.1667, 0.6667, 0.4006], ["Ga", 0.3333, 1.0, 0.4006], ["Ga", 0.1667, 0.1667, 0.4006], ["Ga", 0.3333, 0.5, 0.4006], ["Ga", 0.5, 0.8333, 0.4006], ["Ga", 0.5, 0.3333, 0.4006], ["Ga", 0.6667, 0.6667, 0.4006], ["Ga", 0.8333, 1.0, 0.4006], ["Ga", 0.6667, 0.1667, 0.4006], ["Ga", 0.8333, 0.5, 0.4006], ["Ga", 0.0, 0.8333, 0.4006], ["Ga", 1.0, 0.3333, 0.4006], ["N", 0.0, 0.5, 0.3879], ["N", 0.1667, 0.8333, 0.3879], ["N", 0.0, 0.0, 0.3879], ["N", 0.1667, 0.3333, 0.3879], ["N", 0.3333, 0.6667, 0.3879], ["N", 0.3333, 0.1667, 0.3879], ["N", 0.5, 0.5, 0.3879], ["N", 0.6667, 0.8333, 0.3879], ["N", 0.5, 0.0, 0.3879], ["N", 0.6667, 0.3333, 0.3879], ["N", 0.8333, 0.6667, 0.3879], ["N", 0.8333, 0.1667, 0.3879], ["Ga", 0.0, 0.5, 0.3492], ["Ga", 0.1667, 0.8333, 0.3492], ["Ga", 0.0, 0.0, 0.3492], ["Ga", 0.1667, 0.3333, 0.3492], ["Ga", 0.3333, 0.6667, 0.3492], ["Ga", 0.3333, 0.1667, 0.3492], ["Ga", 0.5, 0.5, 0.3492], ["Ga", 0.6667, 0.8333, 0.3492], ["Ga", 0.5, 0.0, 0.3492], ["Ga", 0.6667, 0.3333, 0.3492], ["Ga", 0.8333, 0.6667, 0.3492], ["Ga", 0.8333, 0.1667, 0.3492], ["N", 0.1667, 0.6667, 0.3366], ["N", 0.3333, 1.0, 0.3366], ["N", 0.1667, 0.1667, 0.3366], ["N", 0.3333, 0.5, 0.3366], ["N", 0.5, 0.8333, 0.3366], ["N", 0.5, 0.3333, 0.3366], ["N", 0.6667, 0.6667, 0.3366], ["N", 0.8333, 1.0, 0.3366], ["N", 0.6667, 0.1667, 0.3366], ["N", 0.8333, 0.5, 0.3366], ["N", 0.0, 0.8333, 0.3366], ["N", 1.0, 0.3333, 0.3366], ["H", 0.3333, 1.0, 0.3164], ["H", 0.1667, 0.1667, 0.3164], ["H", 0.3333, 0.5, 0.3164], ["H", 0.5, 0.8333, 0.3164], ["H", 0.6667, 0.6667, 0.3164], ["H", 0.6667, 0.1667, 0.3164], ["H", 0.8333, 0.5, 0.3164], ["H", 0.0, 0.8333, 0.3164], ["H", 1.0, 0.3333, 0.3164], ["Ga", 0.9945, 0.4908, 0.9992], ["Ga", 0.1751, 0.8513, 0.9982], ["Ga", 0.9973, 0.0227, 0.9969], ["Ga", 0.1821, 0.3304, 0.9995], ["Ga", 0.3206, 0.6621, 0.999], ["Ga", 0.359, 0.1798, 0.9984], ["Ga", 0.5025, 0.5038, 0.0075], ["Ga", 0.6673, 0.8324, 0.9983], ["Ga", 0.5076, 0.0011, 0.0018], ["Ga", 0.6499, 0.3254, 0.9993], ["Ga", 0.8447, 0.6644, 0.9976], ["Ga", 0.8546, 0.1673, 0.9989], ["N", 0.1583, 0.6702, 0.0114], ["N", 0.3455, 0.0094, 0.0131], ["N", 0.1796, 0.1644, 0.0115], ["N", 0.3358, 0.5055, 0.0136], ["N", 0.496, 0.8267, 0.0114], ["N", 0.5018, 0.3404, 0.0168], ["N", 0.6752, 0.6689, 0.0112], ["N", 0.826, 0.9925, 0.0143], ["N", 0.679, 0.1702, 0.0108], ["N", 0.827, 0.4909, 0.0118], ["N", 0.0018, 0.8446, 0.0097], ["N", 0.015, 0.3375, 0.0132], ["Ga", 0.1645, 0.6672, 0.0503], ["Ga", 0.3341, 0.0011, 0.0514], ["Ga", 0.1682, 0.1655, 0.0504], ["Ga", 0.3313, 0.5004, 0.0521], ["Ga", 0.4995, 0.832, 0.0509], ["Ga", 0.4997, 0.3322, 0.0537], ["Ga", 0.6707, 0.6696, 0.0512], ["Ga", 0.8328, 0.9991, 0.0516], ["Ga", 0.6697, 0.1678, 0.0506], ["Ga", 0.8323, 0.4986, 0.0505], ["Ga", 0.0004, 0.8362, 0.0494], ["Ga", 0.0019, 0.3342, 0.0511], ["N", 0.0, 0.5, 0.064], ["N", 0.1667, 0.8333, 0.064], ["N", 0.0, 0.0, 0.064], ["N", 0.1667, 0.3333, 0.064], ["N", 0.3333, 0.6667, 0.064], ["N", 0.3333, 0.1667, 0.064], ["N", 0.5, 0.5, 0.064], ["N", 0.6667, 0.8333, 0.064], ["N", 0.5, 0.0, 0.064], ["N", 0.6667, 0.3333, 0.064], ["N", 0.8333, 0.6667, 0.064], ["N", 0.8333, 0.1667, 0.064], ["Ga", 0.0, 0.5, 0.1027], ["Ga", 0.1667, 0.8333, 0.1027], ["Ga", 0.0, 0.0, 0.1027], ["Ga", 0.1667, 0.3333, 0.1027], ["Ga", 0.3333, 0.6667, 0.1027], ["Ga", 0.3333, 0.1667, 0.1027], ["Ga", 0.5, 0.5, 0.1027], ["Ga", 0.6667, 0.8333, 0.1027], ["Ga", 0.5, 0.0, 0.1027], ["Ga", 0.6667, 0.3333, 0.1027], ["Ga", 0.8333, 0.6667, 0.1027], ["Ga", 0.8333, 0.1667, 0.1027], ["N", 0.1667, 0.6667, 0.1153], ["N", 0.3333, 1.0, 0.1153], ["N", 0.1667, 0.1667, 0.1153], ["N", 0.3333, 0.5, 0.1153], ["N", 0.5, 0.8333, 0.1153], ["N", 0.5, 0.3333, 0.1153], ["N", 0.6667, 0.6667, 0.1153], ["N", 0.8333, 1.0, 0.1153], ["N", 0.6667, 0.1667, 0.1153], ["N", 0.8333, 0.5, 0.1153], ["N", 0.0, 0.8333, 0.1153], ["N", 1.0, 0.3333, 0.1153], ["Ga", 0.1667, 0.6667, 0.154], ["Ga", 0.3333, 1.0, 0.154], ["Ga", 0.1667, 0.1667, 0.154], ["Ga", 0.3333, 0.5, 0.154], ["Ga", 0.5, 0.8333, 0.154], ["Ga", 0.5, 0.3333, 0.154], ["Ga", 0.6667, 0.6667, 0.154], ["Ga", 0.8333, 1.0, 0.154], ["Ga", 0.6667, 0.1667, 0.154], ["Ga", 0.8333, 0.5, 0.154], ["Ga", 0.0, 0.8333, 0.154], ["Ga", 1.0, 0.3333, 0.154], ["N", 0.0, 0.5, 0.1667], ["N", 0.1667, 0.8333, 0.1667], ["N", 0.0, 0.0, 0.1667], ["N", 0.1667, 0.3333, 0.1667], ["N", 0.3333, 0.6667, 0.1667], ["N", 0.3333, 0.1667, 0.1667], ["N", 0.5, 0.5, 0.1667], ["N", 0.6667, 0.8333, 0.1667], ["N", 0.5, 0.0, 0.1667], ["N", 0.6667, 0.3333, 0.1667], ["N", 0.8333, 0.6667, 0.1667], ["N", 0.8333, 0.1667, 0.1667], ["Ga", 0.0, 0.5, 0.2053], ["Ga", 0.1667, 0.8333, 0.2053], ["Ga", 0.0, 0.0, 0.2053], ["Ga", 0.1667, 0.3333, 0.2053], ["Ga", 0.3333, 0.6667, 0.2053], ["Ga", 0.3333, 0.1667, 0.2053], ["Ga", 0.5, 0.5, 0.2053], ["Ga", 0.6667, 0.8333, 0.2053], ["Ga", 0.5, 0.0, 0.2053], ["Ga", 0.6667, 0.3333, 0.2053], ["Ga", 0.8333, 0.6667, 0.2053], ["Ga", 0.8333, 0.1667, 0.2053], ["N", 0.1667, 0.6667, 0.218], ["N", 0.3333, 1.0, 0.218], ["N", 0.1667, 0.1667, 0.218], ["N", 0.3333, 0.5, 0.218], ["N", 0.5, 0.8333, 0.218], ["N", 0.5, 0.3333, 0.218], ["N", 0.6667, 0.6667, 0.218], ["N", 0.8333, 1.0, 0.218], ["N", 0.6667, 0.1667, 0.218], ["N", 0.8333, 0.5, 0.218], ["N", 0.0, 0.8333, 0.218], ["N", 1.0, 0.3333, 0.218], ["H", 0.3333, 1.0, 0.2382], ["H", 0.1667, 0.1667, 0.2382], ["H", 0.3333, 0.5, 0.2382], ["H", 0.5, 0.8333, 0.2382], ["H", 0.6667, 0.6667, 0.2382], ["H", 0.6667, 0.1667, 0.2382], ["H", 0.8333, 0.5, 0.2382], ["H", 0.0, 0.8333, 0.2382], ["H", 1.0, 0.3333, 0.2382], ["O", 0.5622, 0.7694, 0.5899], ["O", 0.0053, 0.224, 0.6983], ["Y", 0.434, 0.3642, 0.9385], ["O", 0.6197, 0.2774, 0.801], ["O", 0.6577, 0.8219, 0.9615], ["Y", 0.2349, 0.6137, 0.8847], ["Ca", 0.1497, 0.4088, 0.6713], ["O", 0.1393, 0.0635, 0.8616], ["O", 0.6783, 0.8246, 0.9066], ["Y", 0.9014, 0.3097, 0.7188], ["Ca", 0.7903, 0.0409, 0.9359], ["O", 0.7273, 0.1617, 0.751], ["Ca", 0.4811, 0.09, 0.6757], ["O", 0.6422, 0.5029, 0.9165], ["O", 0.3, 0.9537, 0.8016], ["Ca", 0.2247, 0.9454, 0.7234], ["Ca", 0.7822, 0.8909, 0.6065], ["Y", 0.1185, 0.7083, 0.669], ["Ca", 0.3073, 0.1316, 0.8261], ["Ca", 0.2486, 0.6098, 0.7254], ["Ca", 0.5705, 0.9564, 0.8857], ["Y", 0.3583, 0.8562, 0.6163], ["O", 0.2609, 0.6148, 0.8052], ["O", 0.9348, 0.6222, 0.6407], ["Y", 0.6134, 0.9635, 0.7231], ["N", 0.2647, 0.655, 0.6425], ["O", 0.0384, 0.0231, 0.5913], ["N", 0.3801, 0.8502, 0.7082], ["Y", 0.9223, 0.6151, 0.8787], ["Ca", 0.4963, 0.061, 0.7772], ["O", 0.2652, 0.3504, 0.9651], ["Y", 0.8841, 0.2793, 0.8864], ["N", 0.1745, 0.7647, 0.5915], ["O", 0.435, 0.0436, 0.8604], ["O", 0.2805, 0.9739, 0.6408], ["O", 0.7428, 0.5452, 0.7532], ["Ca", 0.435, 0.3809, 0.6801], ["O", 0.5783, 0.9397, 0.8045], ["Ca", 0.3588, 0.8411, 0.8318], ["Ca", 0.4156, 0.0449, 0.94], ["N", 0.7979, 0.3932, 0.8589], ["O", 0.6829, 0.8732, 0.6901], ["N", 0.8255, 0.3994, 0.5863], ["Ca", 0.9093, 0.9278, 0.8794], ["O", 0.8319, 0.1131, 0.5917], ["Ca", 0.7272, 0.5178, 0.612], ["O", 0.2831, 0.6312, 0.9632], ["N", 0.0089, 0.5191, 0.6946], ["O", 0.3454, 0.1534, 0.6951], ["Ca", 0.0114, 0.1556, 0.8288], ["Ca", 0.8556, 0.7532, 0.7795], ["Y", 0.3537, 0.4932, 0.8316], ["Ca", 0.1072, 0.6861, 0.9434], ["Y", 0.4782, 0.7235, 0.78], ["Ca", 0.6826, 0.4903, 0.8283], ["Y", 0.0889, 0.3498, 0.9449], ["O", 0.0427, 0.8072, 0.7523], ["Ca", 0.7949, 0.7348, 0.9344], ["O", 0.9726, 0.4454, 0.9634], ["Ca", 0.4562, 0.7351, 0.6753], ["O", 0.375, 0.5228, 0.9134], ["N", 0.1421, 0.7197, 0.8613], ["Ca", 0.7903, 0.4291, 0.6701], ["Ca", 0.7903, 0.0425, 0.7799], ["O", 0.7058, 0.1754, 0.693], ["Ca", 0.8206, 0.7835, 0.6756], ["Ca", 0.0222, 0.4947, 0.8294], ["Ca", 0.5758, 0.5916, 0.731], ["Ca", 0.1561, 0.0647, 0.6685], ["Ca", 0.8321, 0.0897, 0.6704], ["N", 0.3512, 0.8243, 0.9117], ["O", 0.877, 0.9443, 0.8061], ["O", 0.5592, 0.6309, 0.8089], ["Y", 0.0525, 0.1962, 0.6171], ["O", 0.5017, 0.4418, 0.5932], ["Y", 0.5702, 0.6076, 0.8843], ["O", 0.4655, 0.4103, 0.8583], ["N", 0.5215, 0.2629, 0.9679], ["Y", 0.4543, 0.7267, 0.9364], ["O", 0.2204, 0.8935, 0.9635], ["Ca", 0.3648, 0.516, 0.6142], ["O", 0.8017, 0.0678, 0.8593], ["O", 0.3622, 0.1909, 0.9117], ["Y", 0.8052, 0.4043, 0.7751], ["O", 0.9098, 0.5844, 0.802], ["O", 0.0156, 0.4603, 0.7535], ["O", 0.6597, 0.8289, 0.7526], ["O", 0.9947, 0.8089, 0.9041], ["O", 0.8655, 0.6367, 0.9623], ["O", 0.0443, 0.8391, 0.6905], ["O", 0.9318, 0.9776, 0.6444], ["O", 0.511, 0.0586, 0.5928], ["Ca", 0.1602, 0.4071, 0.7786], ["Y", 0.7308, 0.2115, 0.6129], ["Ca", 0.0539, 0.5274, 0.6139], ["O", 0.0155, 0.5063, 0.9069], ["Ca", 0.768, 0.397, 0.9411], ["N", 0.3857, 0.8743, 0.7398], ["O", 0.1594, 0.388, 0.5913], ["O", 0.6903, 0.5558, 0.6913], ["O", 0.6126, 0.2955, 0.6391], ["N", 0.958, 0.1424, 0.9699], ["Ca", 0.1448, 0.7454, 0.7818], ["Ca", 0.916, 0.6419, 0.7225], ["Ca", 0.4002, 0.2144, 0.6184], ["O", 0.7681, 0.696, 0.8609], ["Y", 0.2231, 0.9239, 0.8836], ["O", 0.452, 0.6989, 0.8601], ["O", 0.9273, 0.284, 0.6381], ["N", 0.2575, 0.2909, 0.642], ["N", 0.6954, 0.1753, 0.9132], ["Ca", 0.6885, 0.8339, 0.8322], ["O", 0.018, 0.2122, 0.9101], ["O", 0.3628, 0.548, 0.7547], ["Ca", 0.7065, 0.1813, 0.83], ["O", 0.1568, 0.4138, 0.8592], ["Ca", 0.5622, 0.2678, 0.8834], ["Ca", 0.0406, 0.842, 0.6141], ["Ca", 0.2215, 0.266, 0.8851], ["O", 0.2308, 0.2928, 0.8108], ["O", 0.8319, 0.7193, 0.5908], ["O", 0.3671, 0.5298, 0.6952], ["O", 0.9173, 0.2741, 0.8052]]}, "definitions": "The barrier for holes is the channel's valence edge less the insulator's, and that for electrons is the insulator's conduction edge less the channel's. By our own rule, the glass's valence edge passes over one filled level for every 20 anions, which in oxides usually puts it 0.2 to 0.7 eV under the highest, and with nitrogen can put it further. Its conduction edge passes over up to as many empty levels that are spread over fewer than ten atoms.", "run_times": ["r²SCAN and HSE06 on the channel's crystal (4 atoms): 11 s on 16 vCPUs (Intel Xeon).", "melt, quench and vibrations of the glass with PET-MAD, 6 runs (108 atoms): 2,046 to 4,787 s each on 4 vCPUs (AMD EPYC).", "r²SCAN relaxation of the glass in the DFT code, 6 runs (108 atoms): 193 to 735 s each on 16 vCPUs (Intel Xeon).", "levels of the glass in the DFT code, once with HSE06 and twice with dielectric-dependent PBE0, 6 runs (108 atoms): 384 to 557 s each on 16 vCPUs (Intel Xeon).", "melt and quench of the insulator on the channel with PET-MAD, 10 runs (291 atoms): 634 to 2,072 s each on 16 vCPUs (AMD EPYC, Intel Xeon).", "r²SCAN relaxation of the stack in the DFT code, 10 runs (381 atoms): 616 to 2,050 s each on 16 vCPUs (AMD EPYC, Intel Xeon)."]}